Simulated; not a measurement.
{"material": "amorphous SiO₂/largely crystalline HfO₂ with an oxide layer of Ho", "family": "dipole layers between amorphous silica and largely crystalline hafnia", "design": {"dopant": "Ho", "codopant": null, "share": 50}, "added_cations_1e14_per_cm2": {"Ho": 7.26}, "method": "Learned potentials made this structure. NEP89 quenched the two films, and PET-MAD relaxed them, and then, with every mass set to 25 u, melted the middle of the stack at 5000 K, held it at 3200 K for 4.5 ps, cooled it to 1400 K in 9 ps and then to 100 K, and relaxed it. r²SCAN in our DFT code at 500 eV (PAW, Γ point, dipole correction) then relaxed it for up to 12 steps, towards 0.12 eV/Å. Atoms tagged 0 stayed where the potentials put them, and those tagged 2 moved as one body. The undoped stacks' and crystalline oxides' values were calculated beforehand in our DFT code, with the same PAW files. A threshold shift is the vacuum step of a blank, which is the same stack with a layer of HfO₂, less this stack's. The learned potential is poor for open 4f shells, so it melted Y in place of Ho, and only the DFT relaxation tells the two apart. There Ho is trivalent, with its 4f electrons held in the core, so their levels are left out of the gap.", "check_against_measurements": "This method missed its check: for six elements, differences between mean shifts were 0.32 V off, where 0.25 was allowed and predicting no change gives 0.44. That supports a large change's direction, and not its size. The other quantities are unchecked. No measured shift was compared for Ho.", "limits": "There is no silicon channel, gate metal or fixed charge, and the layer was put at the interface by hand. The potentials have no explicit long-range electrostatics. PET-MAD's energies favour large dipoles more than r²SCAN's do, so it probably exaggerates differences between layers. The slab's free faces can set its gap. The melt's height is fixed by an assumed volume for each oxide, which the added thickness mostly repeats.", "note": "This is one small glass. Its step scatters from glass to glass by 0.6 to 1.2 V, depending on the layer, so only the mean of many is a prediction. A state's shares are as our DFT code divides it among the atoms, and another division would give other shares.", "caution": "Some of these results are doubtful; see the notes after them.", "zero_of_the_shifts": "The blank only adds HfO₂ to HfO₂, which should shift nothing, yet its vacuum step lies 0.26 ± 0.05 V from that of the stack with no layer, for an unknown cause. So the zero of these shifts is unsure by about that much, and those from the blank were mostly more negative than the measured ones.", "threshold_shift_of_all_cells_V": {"mean": -0.288, "standard_error": 0.065, "cells": 128, "mean_from_the_stack_with_no_layer": -0.023}, "r2SCAN": {"vacuum_step_hafnia_less_silica_eV": -1.565, "slab_gap_eV": 4.009, "highest_filled_state_shares": {"Si": 0.0, "O": 0.94, "Hf": 0.05, "Ho": 0.02}, "lowest_empty_state_shares": {"Si": 0.0, "O": 0.42, "Hf": 0.57, "Ho": 0.01}, "threshold_shift_V": 0.172, "largest_force_left_eV_per_angstrom": 0.136, "dopants": {"Ho": {"effective_coordination_number": 5.25, "oxygen_bond_angstrom": 2.256, "share_of_its_oxygens_on_Si": 0.33, "share_of_its_oxygens_on_Hf": 0.7}}, "Si_O_Si_bridges": 45, "oxygens_on_one_Si": 7, "O_O_bonds": 0}, "structure_from_the_learned_potentials": {"cell_angstrom": [10.5, 10.5, 29.0], "elements": "Si O O O O O O O O O Si Si O Si O O O O O Si O O Si Si Si O O Si O O O O O Si Si Si Si O O O Si O Si O O Si O Si O O O O O O O Si Si O O Si O Si Si O O Si O O O O O Si Hf Hf O Hf Hf O O O Hf O Hf O O O O O O O O O O O Hf Hf O O O O O O O O O O O Hf O O O Hf O Hf Hf O Hf O O Hf O Hf Hf O O Hf O O Hf O O Hf Hf O Hf O O O Hf O Hf O O Hf Ho O O Ho Ho Ho O Ho O O O Ho O O Ho O O O O Ho", "tags": "01001000000011111010000110011010001111010101011010101011001001100001111011121212221222222221112211222112122112121211121212221112211121211112122111111111111111111111", "positions_angstrom": [[1.001, 0.464, 6.206], [8.317, 0.533, 12.05], [0.733, 9.462, 5.579], [10.414, 1.648, 5.864], [2.39, 6.822, 11.343], [9.079, 9.995, 8.543], [3.467, 5.588, 7.418], [7.79, 6.24, 5.218], [2.524, 7.428, 5.593], [0.857, 7.606, 7.531], [3.625, 1.691, 6.669], [9.263, 5.832, 5.8], [9.806, 2.695, 11.878], [3.254, 7.844, 12.337], [4.212, 0.527, 15.941], [8.679, 4.919, 12.466], [6.109, 4.564, 12.017], [1.061, 4.887, 7.767], [1.326, 9.528, 9.903], [0.24, 6.236, 8.16], [2.949, 3.075, 7.156], [9.174, 3.035, 7.897], [0.988, 7.881, 5.928], [7.459, 5.118, 11.375], [3.44, 2.612, 10.591], [4.939, 6.402, 5.269], [7.831, 2.153, 5.84], [10.062, 4.051, 12.67], [0.236, 6.386, 9.776], [4.55, 7.909, 7.35], [4.842, 2.011, 9.972], [6.599, 3.22, 7.897], [0.977, 0.293, 7.811], [2.572, 4.368, 8.03], [9.022, 1.58, 11.053], [0.121, 10.365, 9.106], [0.774, 6.431, 11.332], [7.244, 9.086, 10.363], [10.41, 6.859, 5.208], [4.83, 7.519, 11.956], [3.802, 6.824, 6.385], [7.944, 2.221, 10.033], [9.294, 2.764, 6.274], [7.85, 4.711, 9.833], [5.089, 1.95, 6.002], [6.312, 7.917, 11.117], [2.874, 3.836, 9.588], [7.906, 3.385, 8.874], [8.254, 9.85, 14.363], [3.947, 0.714, 7.903], [2.806, 9.375, 12.071], [9.305, 6.053, 7.425], [10.234, 0.942, 10.216], [6.349, 5.993, 7.38], [0.759, 4.905, 11.956], [2.664, 10.155, 10.629], [7.565, 9.588, 8.873], [6.233, 4.165, 5.443], [6.886, 8.744, 12.65], [6.339, 5.727, 5.773], [6.504, 0.295, 8.648], [4.97, 0.605, 9.14], [7.272, 10.292, 13.066], [2.498, 0.951, 5.758], [7.126, 8.416, 7.854], [6.422, 2.822, 6.31], [9.533, 4.225, 5.548], [7.425, 6.743, 11.518], [5.698, 7.226, 9.682], [3.636, 3.16, 12.109], [4.188, 9.938, 10.011], [5.906, 7.376, 8.085], [8.506, 0.461, 19.062], [5.573, 5.727, 19.173], [7.982, 0.616, 17.066], [8.843, 7.125, 23.363], [5.367, 8.755, 19.58], [1.839, 8.379, 21.779], [6.845, 7.244, 19.504], [1.842, 0.404, 21.974], [3.592, 9.791, 22.263], [5.342, 8.379, 21.781], [9.311, 6.186, 16.607], [0.095, 5.975, 23.787], [3.592, 3.168, 23.734], [8.842, 5.652, 21.977], [0.092, 8.415, 23.736], [5.34, 3.128, 21.778], [7.088, 3.167, 23.733], [7.091, 8.417, 23.739], [3.593, 0.728, 23.787], [7.943, 6.124, 15.109], [3.973, 4.508, 19.945], [1.862, 9.514, 15.029], [3.592, 4.54, 22.263], [0.092, 9.79, 22.265], [1.667, 0.633, 18.542], [9.012, 6.18, 18.594], [0.092, 3.166, 23.732], [7.091, 0.728, 23.792], [1.842, 3.13, 21.778], [7.319, 9.665, 20.159], [2.994, 5.808, 17.057], [3.593, 5.977, 23.79], [0.199, 0.863, 16.165], [8.841, 8.379, 21.781], [5.344, 0.403, 21.973], [9.066, 7.922, 19.646], [0.579, 5.549, 16.259], [5.341, 5.654, 21.974], [2.177, 8.846, 17.496], [7.091, 9.79, 22.267], [8.79, 4.1, 16.94], [1.843, 7.124, 23.361], [5.064, 2.641, 19.797], [6.27, 2.215, 15.497], [2.261, 0.207, 16.457], [8.841, 0.403, 21.978], [4.663, 2.56, 17.793], [5.342, 1.875, 23.361], [0.645, 7.439, 19.404], [8.842, 1.875, 23.363], [5.341, 7.125, 23.363], [7.09, 5.978, 23.787], [0.363, 4.351, 20.112], [3.666, 3.998, 16.672], [3.572, 9.59, 20.177], [0.092, 0.727, 23.788], [1.843, 1.876, 23.361], [9.854, 1.96, 19.222], [3.389, 1.832, 20.154], [1.5, 2.372, 19.64], [7.09, 4.54, 22.263], [5.546, 9.734, 17.931], [0.093, 4.54, 22.262], [1.915, 3.555, 18.102], [6.815, 4.346, 20.087], [6.775, 1.641, 19.1], [1.726, 9.244, 19.406], [1.845, 5.654, 21.971], [5.878, 1.016, 17.094], [3.588, 8.418, 23.733], [8.841, 3.129, 21.779], [9.339, 9.935, 16.069], [4.212, 5.153, 12.774], [3.098, 7.098, 13.778], [5.95, 0.636, 13.254], [6.864, 4.268, 15.664], [4.511, 1.877, 14.18], [0.379, 3.187, 16.116], [10.276, 3.746, 14.205], [2.034, 5.722, 19.082], [9.055, 9.107, 18.021], [4.143, 7.12, 19.287], [10.309, 9.767, 20.144], [8.859, 3.964, 19.271], [10.402, 7.372, 12.29], [4.602, 4.253, 14.782], [8.625, 7.494, 13.467], [5.67, 4.965, 17.347], [2.478, 1.277, 10.733], [9.926, 7.97, 15.642], [2.532, 2.589, 15.671], [1.884, 7.459, 15.696]]}, "structure_after_r2SCAN": {"cell_angstrom": [10.5, 10.5, 29.0], "elements": "Si O O O O O O O O O Si Si O Si O O O O O Si O O Si Si Si O O Si O O O O O Si Si Si Si O O O Si O Si O O Si O Si O O O O O O O Si Si O O Si O Si Si O O Si O O O O O Si Hf Hf O Hf Hf O O O Hf O Hf O O O O O O O O O O O Hf Hf O O O O O O O O O O O Hf O O O Hf O Hf Hf O Hf O O Hf O Hf Hf O O Hf O O Hf O O Hf Hf O Hf O O O Hf O Hf O O Hf Ho O O Ho Ho Ho O Ho O O O Ho O O Ho O O O O Ho", "tags": "01001000000011111010000110011010001111010101011010101011001001100001111011121212221222222221112211222112122112121211121212221112211121211112122111111111111111111111", "positions_angstrom": [[1.001, 0.464, 6.206], [8.415, 0.401, 11.806], [0.733, 9.462, 5.579], [10.414, 1.648, 5.864], [2.393, 6.789, 11.281], [9.079, 9.995, 8.543], [3.467, 5.588, 7.418], [7.79, 6.24, 5.218], [2.524, 7.428, 5.593], [0.857, 7.606, 7.531], [3.625, 1.691, 6.669], [9.263, 5.832, 5.8], [9.885, 2.548, 12.11], [3.218, 7.896, 12.243], [4.301, 0.892, 15.53], [8.555, 4.724, 12.323], [5.989, 4.646, 11.778], [1.061, 4.887, 7.767], [1.259, 9.565, 9.916], [0.24, 6.236, 8.16], [2.949, 3.075, 7.156], [9.174, 3.035, 7.897], [0.988, 7.881, 5.928], [7.405, 5.148, 11.253], [3.431, 2.627, 10.523], [4.939, 6.402, 5.269], [7.831, 2.153, 5.84], [10.015, 4.067, 12.633], [0.202, 6.433, 9.753], [4.55, 7.909, 7.35], [4.842, 2.026, 9.942], [6.599, 3.22, 7.897], [0.977, 0.293, 7.811], [2.572, 4.368, 8.03], [9.111, 1.628, 11.045], [0.099, 10.419, 9.09], [0.763, 6.412, 11.281], [7.242, 9.053, 10.334], [10.41, 6.859, 5.208], [4.787, 7.546, 11.883], [3.802, 6.824, 6.385], [7.986, 2.344, 10.128], [9.294, 2.764, 6.274], [7.828, 4.791, 9.711], [5.089, 1.95, 6.002], [6.291, 7.92, 11.097], [2.88, 3.877, 9.576], [7.906, 3.385, 8.874], [8.221, 10.032, 14.148], [3.947, 0.714, 7.903], [2.76, 9.41, 11.999], [9.305, 6.053, 7.425], [10.279, 1.137, 10.066], [6.349, 5.993, 7.38], [0.682, 4.858, 11.797], [2.634, 10.19, 10.57], [7.565, 9.588, 8.873], [6.233, 4.165, 5.443], [6.78, 8.824, 12.583], [6.339, 5.727, 5.773], [6.504, 0.295, 8.648], [4.972, 0.609, 9.133], [7.251, 10.384, 12.828], [2.498, 0.951, 5.758], [7.126, 8.416, 7.854], [6.422, 2.822, 6.31], [9.533, 4.225, 5.548], [7.43, 6.768, 11.526], [5.692, 7.202, 9.674], [3.6, 3.201, 12.023], [4.17, 9.945, 9.988], [5.906, 7.376, 8.085], [8.683, 0.934, 18.592], [5.614, 6.241, 18.688], [8.128, 0.995, 16.634], [8.95, 7.693, 22.892], [5.454, 9.246, 19.13], [1.947, 8.947, 21.307], [6.908, 7.743, 19.09], [1.95, 0.972, 21.502], [3.699, 10.359, 21.791], [5.449, 8.947, 21.309], [9.338, 6.482, 16.349], [0.202, 6.543, 23.315], [3.699, 3.736, 23.262], [8.95, 6.22, 21.505], [0.199, 8.983, 23.264], [5.448, 3.696, 21.306], [7.195, 3.735, 23.261], [7.199, 8.985, 23.267], [3.701, 1.296, 23.316], [7.989, 6.418, 14.808], [4.069, 5.034, 19.481], [1.71, 9.874, 14.735], [3.7, 5.108, 21.791], [0.199, 10.358, 21.793], [1.84, 1.083, 18.15], [8.995, 6.596, 18.284], [0.2, 3.735, 23.26], [7.198, 1.296, 23.32], [1.95, 3.698, 21.306], [7.444, 10.186, 19.692], [3.131, 6.197, 16.631], [3.7, 6.545, 23.318], [0.257, 1.251, 15.888], [8.948, 8.947, 21.309], [5.451, 0.972, 21.501], [9.111, 8.382, 19.244], [0.669, 5.926, 16.382], [5.448, 6.222, 21.502], [2.289, 9.244, 17.133], [7.199, 10.358, 21.795], [8.782, 4.47, 16.652], [1.951, 7.692, 22.889], [5.243, 3.172, 19.327], [6.459, 2.506, 15.034], [2.33, 0.622, 16.061], [8.948, 0.971, 21.506], [4.802, 2.939, 17.341], [5.45, 2.443, 22.889], [0.678, 7.904, 19.026], [8.949, 2.443, 22.891], [5.449, 7.693, 22.891], [7.198, 6.546, 23.315], [0.437, 4.856, 19.664], [3.706, 4.345, 16.294], [3.689, 10.131, 19.724], [0.2, 1.296, 23.316], [1.95, 2.445, 22.889], [10.019, 2.479, 18.641], [3.573, 2.361, 19.75], [1.667, 2.798, 19.274], [7.198, 5.109, 21.791], [5.715, 10.129, 17.445], [0.2, 5.108, 21.79], [2.069, 3.961, 17.758], [6.878, 4.868, 19.638], [6.969, 2.166, 18.652], [1.836, 9.68, 19.008], [1.952, 6.223, 21.499], [6.031, 1.408, 16.665], [3.695, 8.986, 23.261], [8.948, 3.697, 21.307], [9.501, 10.243, 15.693], [4.121, 5.256, 12.503], [3.039, 7.209, 13.687], [5.997, 0.828, 12.846], [6.93, 4.592, 15.283], [4.682, 2.154, 13.813], [0.397, 3.457, 16.068], [10.259, 4.128, 14.19], [2.01, 6.147, 18.554], [9.193, 9.518, 17.607], [4.219, 7.656, 18.814], [10.42, 10.327, 19.683], [8.916, 4.391, 18.923], [10.45, 7.365, 12.258], [4.664, 4.472, 14.45], [8.664, 7.782, 13.321], [5.754, 5.349, 16.93], [2.461, 1.308, 10.648], [9.985, 8.215, 15.305], [2.509, 2.901, 15.412], [1.868, 7.806, 15.45]]}, "notes_on_the_results": {"known_limit": "Where our DFT code holds a lanthanide's 4f shell in the core, it uses pslibrary's PAW files with an added f projector. That projector was set by agreement with VASP, so a repeat in VASP isn't wholly independent. "}, "run_times": ["melt and quench of 2 cells with the learned potential PET-MAD, 64 runs (164 atoms): 2,412 to 5,199 s each on 4 vCPUs (AMD EPYC, Intel Xeon).", "r²SCAN relaxation in our DFT code, 128 runs (164 atoms): 117 to 1,041 s each on 16 vCPUs (AMD EPYC, Intel Xeon).", "HSE06 single point in our DFT code, 4 runs (164 atoms): 493 to 879 s each on 16 vCPUs (AMD EPYC, Intel Xeon)."]}